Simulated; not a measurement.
{"formula": "Cs3Bi3NpSe8", "space_group": "R-3m", "property": "relaxed structure and formation energy", "method": {"name": "r²SCAN+rVV10", "program": "dft", "known_error": "On compounds of Pa to Cm in our tests, with or without rVV10, it missed over 50 measured formation enthalpies by 0.07 to 0.08 eV per atom and 147 volumes by 2.2% on average."}, "notes": ["A learned potential took the relaxation's first steps, and DFT finished it. No distortion of lower symmetry was looked for, except any that an order of spins or orbitals brings, so the crystal may be unstable against one.", "The values with spin–orbit coupling rest on a further run, with no atom moved and the spins started along c. All the others leave it out. With Pa to Cm we haven't tested the coupling's effect on the formation energy against measurement, and it can differ much between functionals and between programs.", "The hull is built from a list of measured and predicted phases of these elements, in the same method. Most of those were relaxed by a learned potential and then loosely by DFT, which in a few left the potential's cell as it was.", "In our tests the cohesive energies of Th to Cm missed by up to 1 eV per atom.", "Without spin–orbit coupling, which lowers free atoms of Tl, Pb, Bi and Po, the cohesive energy is too high.", "A label such as Se1 counts that element's sites, in the structure's order.", "The formation energy is relative to bcc Cs, rhombohedral Bi, α-Np and trigonal Se.", "Our list of phases has no other structure of this formula, so none was compared.", "A partly filled 5f shell has several states in r²SCAN, and a calculation can end in one that is up to 0.1 eV per atom above the lowest, with another gap and another ranking of the magnetic orders.", "The moments on neptunium are the spins alone, without the orbital moment, which opposes the spin and is usually as large or larger. The real moments on neptunium, and their order, may be quite different, or they may vanish.", "Neptunium has no stable isotope, so this crystal is radioactive.", "Its band edges weren't searched for again with spin–orbit coupling, so its gap with that may be too wide. Its two gaps alone don't show whether spin–orbit coupling has inverted the bands.", "With spin–orbit coupling a gap in r²SCAN+rVV10 is usually too narrow, unless the bands are inverted, so it needn't be nearer the real one than the gap without.", "r²SCAN+rVV10 can choose the wrong magnetic order, or give one to a crystal that really has none."], "caution": "Some of these results are doubtful; see the notes after them.", "values": {"formation_energy_eV_per_atom": -1.073, "energy_above_hull_meV_per_atom": 0, "cohesive_energy_eV_per_atom": 3.51, "band_gap_eV": 1.25, "gap_is_direct": false, "least_direct_gap_eV": 1.28, "density_g_per_cm3": 5.96, "volume_Å3_per_atom": 35.2, "magnetic_order": "antiferromagnetic", "kind_of_order_is_decided_in_this_method": false, "net_moment_μB_per_formula_unit": 0.0, "formation_energy_with_spin_orbit_eV_per_atom": -1.009, "band_gap_with_spin_orbit_eV": 0.96, "dimensions_of_bonding": 3, "is_polar": false, "nearest_neighbours_Å": {"Np–Se": 2.85, "Bi–Se": 2.95, "Cs–Se": 3.57}, "neighbours": {"Cs": "6 Se (2 at 3.57 and 4 at 3.59 Å)", "Bi": "6 Se at 2.95 Å [BiSe₆ octahedron, angles 84 to 96°]", "Np": "6 Se at 2.85 Å [NpSe₆ octahedron]", "Se1": "3 Bi at 2.95 Å and 3 Cs at 3.57 Å", "Se2": "1 Np at 2.85 Å, 2 Bi at 2.95 Å and 2 Cs at 3.59 Å"}, "lowest_mixture_of_other_formulas": [{"formula": "CsBiSe2", "space_group": "R-3m", "share_of_atoms": 0.457, "formation_energy_eV_per_atom": -0.924, "structure_is_by_analogy": true}, {"formula": "Cs2Bi4Se7", "space_group": "P2_1/m", "share_of_atoms": 0.248, "formation_energy_eV_per_atom": -0.76, "structure_is_from": "the Materials Project"}, {"formula": "CsNp2Se5", "space_group": "Cmcm", "share_of_atoms": 0.152, "formation_energy_eV_per_atom": -1.565, "structure_is_by_analogy": true}, {"formula": "Cs3BiNp3Se8", "space_group": "R-3m", "share_of_atoms": 0.143, "formation_energy_eV_per_atom": -1.536, "structure_is_from": "Alexandria"}], "energy_above_that_mixture_meV_per_atom": -4}, "structure": {"cell": {"a": 8.47, "c": 25.495}, "sites": [["Cs", "9d", 0.5, 0, 0.5], ["Bi", "9e", 0.5, 0, 0], ["Np", "3a", 0, 0, 0], ["Se", "6c", 0, 0, 0.2688], ["Se", "18h", 0.161, 0.839, 0.0623]], "relaxed_in": "r²SCAN+rVV10", "before_relaxation": {"source": "a calculated one from the Alexandria database", "space_group": "R-3m", "cell": {"a": 8.608, "c": 25.738}, "sites": [["Cs", "9d", 0.5, 0, 0.5], ["Bi", "9e", 0.5, 0, 0], ["Np", "3a", 0, 0, 0], ["Se", "6c", 0, 0, 0.2693], ["Se", "18h", 0.1601, 0.8399, 0.0613]]}}, "notes_on_the_results": {"notes": ["Through its 6 Se, Bi shares edges with 4 Bi and 2 Np. Through its 6 Se, Np shares edges with 6 Bi. That count leaves out Cs.", "The relaxed crystal is itself among the listed phases, one from Alexandria.", "The magnetic order is undecided, since the orders that were compared may have ended in different structures or states.", "Its gap is called direct or indirect in the zone of the magnetic cell, which is twice as large as the crystal's primitive cell and folds its bands. r²SCAN puts the filled 5f levels of neptunium too high and the empty ones too low, so the real gap may be much wider than r²SCAN's."]}, "run_times": {"relaxation_and_ground_state": ["The learned potential PET-OMat, first guess at the structure, which DFT may not use (15 atoms): 11 s on 4 vCPUs (Intel Xeon).", "r²SCAN+rVV10 single point, 4 runs (15 atoms, spin-polarised): from 88 s (36 k-points, light settings) to 3.0 min (32 k-points, light settings) on 4 vCPUs (Intel Xeon), summing to 8.5 min.", "r²SCAN+rVV10 single point, 3 runs (30 atoms, spin-polarised, light settings): from 57 s (16 k-points) to 2.1 min (18 k-points) on 16 vCPUs (Intel Xeon), summing to 4.8 min.", "r²SCAN+rVV10 relaxation, 3 runs (spin-polarised): from 2.3 min (15 atoms, 108 k-points, 2 steps) to 15 min (30 atoms, 54 k-points, 4 steps) on 16 vCPUs (Intel Xeon), summing to 20 min.", "r²SCAN+rVV10 single point with band energies, 4 runs (30 atoms, spin-polarised): from 2.4 min (8 k-points, bands at 11 k-points) to 7.8 min (54 k-points, bands at 51 k-points) on 16 vCPUs (Intel Xeon), summing to 25 min.", "r²SCAN+rVV10 single point with band energies, 2 runs (30 atoms, 54 k-points, spin-polarised): 11 min (bands at 55 k-points) and 12 min (bands at 51 k-points) on 32 vCPUs (Intel Xeon).", "r²SCAN+rVV10+SOC single point with band energies (30 atoms, 8 k-points, bands at 11 k-points): 27 min on 16 vCPUs (Intel Xeon).", "Together these used 33 vCPU-hours."]}}